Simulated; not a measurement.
{"material": "amorphous As₂₆Te₇₄", "family": "selector and phase-change alloys", "design": {"base": "Te", "second": "As", "second_percent": 26, "third": null, "third_percent": 0, "fourth": null, "fourth_percent": 0}, "nominal_atomic_percent": {"As": 26.0, "Te": 74.0}, "method": "One cell of this glass, which learned potentials quenched from the melt and DFT then relaxed. One cell's values scatter about the glass's. The melts were cooled under a load, which was chosen to bring six trial glasses near their measured densities. So fast a quench leaves more disorder than a real glass has, and the composition may really crystallise or unmix. VASP then calculated the cells in r²SCAN+rVV10 at one k-point, without spin. A cell counts as relaxed if no force is over 0.15 eV/Å. A learned potential proposes how the ions follow a strain or a field, and directions in which it slides are pinned. That can leave one cell's modulus a fifth too high. The moduli are Voigt's averages, an upper bound. Neighbours are counted within 0.4 Å of the sum of their covalent radii but not across four-membered rings, and their means are over the atoms. The mean bond length averages each kind of bond's median. The formation energy is from the elements' crystals and molecules, whose runs had their own cutoff and k-meshes, with no correction. The electrons' responses are plain r²SCAN's. The spectrum is of independent electrons on a finer mesh, with the empty bands raised by HSE06's shift. Tauc's line is fitted where α is 100,000 to 400,000 per cm. The index is at 1550 nm, from that spectrum alone. The index leaves out the defects' absorption, below the Tauc gap or under 0.25 eV in r²SCAN. A nearly gapless cell's index can be a fifth from the others'.", "check_against_measurements": {"summary": "Against measurements on chalcogenide films and glasses, this method's mean error, and its root-mean-square error in a change, were: density 3% low and 4% (32 cases, and 1 with no value); Young's modulus 14% low and 20% (32 cases); index 7% high and 11% (18 cases); dielectric constant κ 4% high and 24% (8 cases, and 2 with no value); Tauc gap 22% low and 29% (27 cases). Over amorphous materials of all sorts, they were 1% high and 2% for 50 bond lengths, and 1% high and 13% for 53 coordination numbers. Between like materials the Tauc gap did no better than predicting no change. There were too few cases to judge dielectric constant κ. No formation energy or thermal conductivity was compared.", "properties": {"density": {"bar": "met", "least_change_taken_as_resolved": "10%"}, "Young's modulus": {"bar": "missed, with an error in a change of 20%, against a bar of 13% and 44% for predicting no change", "least_change_taken_as_resolved": "22%"}, "refractive index": {"bar": "missed, with an error in a change of 11%, against a bar of 3.5% and 22% for predicting no change", "least_change_taken_as_resolved": "13%"}, "mean bond length": {"bar": "missed, with an error in a change of 2.7% among films, against a bar of 2% and 22% for predicting no change", "least_change_taken_as_resolved": "4%"}, "mean coordination number": {"bar": "missed, with an error in a change of 13% (15% among films), against a bar of 10% and 69% for predicting no change", "least_change_taken_as_resolved": "17%"}}, "failed": {"Tauc gap, between like materials": "an error in a change of 29%, against a bar of 9% and 24% for predicting no change"}}, "atoms_in_the_cell": {"As": 26, "Te": 74}, "density_g_per_cm3": 5.428, "youngs_modulus_gpa": 17.874, "mean_coordination": 2.4, "mean_bond_length_angstrom": 2.719, "formation_energy_ev_per_atom": 0.117, "bulk_modulus_gpa": 14.996, "shear_modulus_gpa": 6.867, "failures": [], "structure_from_the_learned_potential": {"cubic_cell_side_angstrom": 14.885, "positions_angstrom": {"As": [[5.325, 6.536, 11.201], [1.047, 12.203, 14.75], [6.098, 9.575, 5.327], [4.25, 4.463, 12.068], [7.83, 10.407, 2.356], [11.213, 5.025, 3.122], [11.559, 5.147, 14.809], [11.724, 6.977, 6.457], [12.938, 8.014, 9.965], [2.931, 2.821, 14.797], [9.299, 2.108, 0.291], [11.637, 5.214, 12.278], [6.225, 2.926, 11.925], [2.47, 11.634, 12.775], [1.777, 13.249, 11.03], [4.942, 13.647, 9.025], [12.806, 11.09, 5.974], [4.923, 3.364, 5.229], [7.323, 14.531, 13.365], [9.24, 14.695, 9.196], [13.659, 10.912, 2.242], [9.317, 7.363, 6.104], [2.265, 7.797, 13.492], [8.315, 10.586, 4.78], [13.491, 0.217, 9.173], [8.742, 4.68, 3.048]], "Te": [[3.69, 14.055, 0.719], [6.298, 1.873, 14.374], [5.366, 3.616, 2.689], [6.384, 9.083, 8.041], [6.019, 1.993, 8.613], [11.687, 4.094, 5.534], [0.593, 3.467, 13.809], [6.528, 12.392, 10.688], [2.562, 6.225, 4.266], [10.948, 13.577, 3.541], [5.951, 5.709, 5.93], [0.212, 5.21, 7.976], [2.203, 8.901, 0.986], [8.257, 8.652, 12.583], [9.166, 14.092, 0.367], [13.836, 11.886, 10.222], [6.891, 1.743, 5.994], [2.955, 5.069, 8.329], [12.229, 2.604, 12.217], [10.984, 8.288, 12.581], [0.028, 8.075, 8.117], [11.452, 6.047, 8.99], [10.61, 14.519, 11.485], [13.546, 11.525, 13.632], [8.655, 7.398, 8.776], [2.89, 8.131, 6.197], [8.058, 13.187, 4.889], [0.857, 1.064, 12.309], [9.041, 2.057, 2.902], [11.083, 7.594, 3.585], [6.935, 4.703, 9.015], [0.294, 14.75, 14.818], [0.94, 1.341, 8.974], [14.152, 9.421, 4.44], [12.036, 2.456, 0.292], [8.945, 4.969, 14.829], [11.191, 8.218, 0.575], [13.797, 13.398, 3.081], [2.066, 13.653, 3.657], [8.192, 11.043, 8.975], [11.043, 11.042, 2.079], [11.215, 9.559, 7.386], [14.013, 6.362, 11.798], [3.125, 7.306, 9.993], [9.809, 2.268, 8.659], [2.989, 11.875, 9.053], [14.476, 2.005, 2.961], [0.848, 9.656, 12.122], [2.527, 2.795, 2.518], [7.764, 7.781, 2.338], [4.684, 11.57, 6.199], [12.753, 14.811, 6.656], [4.254, 5.097, 14.593], [14.583, 5.344, 1.825], [12.36, 14.061, 14.418], [4.688, 8.567, 12.846], [4.92, 7.778, 2.113], [3.993, 14.877, 11.134], [10.657, 13.238, 7.502], [2.223, 10.618, 4.923], [8.661, 4.758, 5.817], [1.532, 14.665, 6.319], [8.67, 11.266, 13.489], [10.651, 11.776, 11.456], [4.365, 14.825, 4.764], [14.838, 11.293, 7.696], [6.134, 13.731, 2.811], [5.179, 10.603, 2.502], [5.565, 12.673, 14.147], [0.517, 2.325, 5.535], [14.777, 5.528, 4.758], [8.225, 4.611, 11.638], [12.501, 2.709, 9.209], [14.327, 7.956, 0.957]]}}, "structure_relaxed_by_dft": {"cubic_cell_side_angstrom": 15.161, "positions_angstrom": {"As": [[5.495, 6.471, 11.459], [0.725, 12.409, 14.889], [6.396, 9.926, 5.323], [4.387, 4.47, 12.502], [8.317, 11.104, 2.669], [11.401, 5.776, 2.804], [11.866, 5.01, 14.662], [11.764, 7.348, 6.474], [13.203, 8.062, 9.942], [3.025, 2.99, 0.128], [9.417, 2.168, 0.132], [11.899, 5.149, 12.1], [6.05, 2.576, 12.3], [2.473, 11.864, 13.194], [1.77, 13.314, 11.317], [4.94, 13.709, 9.434], [13.167, 11.179, 6.043], [4.886, 3.719, 5.502], [7.215, 14.621, 14.081], [8.957, 0.432, 9.142], [13.914, 11.033, 2.291], [9.279, 7.451, 6.504], [2.617, 7.909, 13.832], [8.607, 11.087, 5.138], [13.683, 14.563, 9.528], [8.983, 5.223, 2.4]], "Te": [[3.463, 14.191, 0.628], [6.209, 1.809, 14.814], [5.519, 4.148, 3.027], [6.603, 8.785, 8.833], [5.559, 2.009, 8.761], [11.723, 4.519, 5.073], [0.736, 3.664, 14.101], [6.845, 12.56, 10.806], [2.63, 6.043, 4.241], [11.576, 14.038, 3.535], [6.081, 5.79, 6.605], [0.125, 5.124, 8.427], [2.647, 9.196, 0.98], [8.773, 9.201, 12.887], [9.167, 14.681, 0.722], [14.303, 11.896, 10.02], [6.61, 1.751, 6.211], [2.936, 5.104, 8.496], [12.704, 2.673, 11.879], [11.434, 8.498, 12.714], [0.131, 8.0, 8.225], [12.031, 6.001, 8.781], [9.378, 0.682, 11.782], [13.726, 11.618, 13.564], [8.935, 7.236, 9.172], [2.956, 7.869, 6.309], [8.295, 13.683, 5.463], [1.101, 1.224, 12.831], [9.09, 2.594, 2.686], [10.988, 8.305, 3.61], [6.982, 4.429, 9.159], [0.018, 14.98, 15.038], [0.933, 0.414, 8.893], [14.191, 9.367, 4.385], [12.1, 2.419, 0.061], [9.242, 5.255, 14.906], [11.82, 8.488, 0.437], [14.302, 13.566, 3.044], [2.653, 13.496, 3.159], [8.055, 11.161, 8.796], [11.36, 11.604, 2.055], [11.525, 9.832, 7.601], [14.149, 6.582, 11.978], [3.279, 7.228, 10.256], [10.268, 2.519, 8.219], [3.09, 11.812, 9.591], [15.03, 2.088, 2.869], [1.079, 9.721, 12.549], [2.719, 3.011, 2.747], [8.362, 8.477, 2.446], [4.737, 11.517, 6.603], [12.867, 14.395, 7.031], [4.469, 5.196, 15.022], [14.623, 5.224, 1.848], [12.523, 14.154, 13.625], [5.05, 8.529, 13.101], [5.032, 8.31, 2.135], [3.976, 14.939, 11.561], [10.502, 13.57, 8.449], [2.713, 10.408, 5.055], [8.843, 4.981, 5.71], [0.664, 15.108, 6.193], [9.039, 11.689, 14.091], [10.432, 12.972, 12.019], [4.288, 15.147, 4.856], [0.219, 11.287, 7.562], [6.526, 14.364, 3.406], [5.578, 10.977, 2.97], [5.708, 12.625, 15.105], [0.153, 2.763, 5.536], [14.985, 5.722, 4.622], [8.439, 3.524, 11.716], [12.901, 2.371, 9.089], [14.51, 7.857, 0.751]]}}, "run_times": ["melt and quench on a learned NEP in LAMMPS, and an anneal on PET-MAD-S 1.6, 6 runs (100 atoms): 922 to 1,618 s each on 4 vCPUs (AMD EPYC).", "r²SCAN+rVV10 relaxation in VASP, 6 runs (100 atoms): 914 to 2,775 s each on 16 vCPUs (AMD EPYC, Intel Xeon).", "r²SCAN response to a field in VASP (100 atoms): 5,198 s on 16 vCPUs (AMD EPYC).", "r²SCAN+rVV10 force constants in VASP (100 atoms): 898 s on 16 vCPUs (AMD EPYC).", "r²SCAN+rVV10 elastic constants in VASP, 6 runs (100 atoms): 861 to 2,524 s each on 16 vCPUs (AMD EPYC, Intel Xeon).", "HSE06 levels in VASP, 4 runs (100 atoms): 242 to 324 s each on 16 vCPUs (AMD EPYC).", "r²SCAN optical spectrum in VASP, 4 runs (100 atoms): 592 to 952 s each on 16 vCPUs (AMD EPYC, Intel Xeon).", "r²SCAN response to a field in VASP, with no result, 3 runs: 159 to 10,801 s each on 16 vCPUs (AMD EPYC)."]}